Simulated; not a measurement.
{"formula": "Ga2S3", "space_group": "Cm", "property": "spin–orbit splittings at the band edges", "method": {"name": "r²SCAN with spin–orbit coupling", "program": "dft", "known_error": "In our tests on 11 semiconductors with no atom heavier than tellurium, r²SCAN's split-off energies were typically 5% under the measured ones (in Carrier and Wei, arXiv:cond-mat/0403409), while its gaps are usually too narrow, and its spin splittings have had only one test against measurement (Sakano et al., arXiv:1205.3005)."}, "notes": ["The bands, and so the gap, were made self-consistent with spin–orbit coupling, with no atom moved.", "Coordinates of k are in the reciprocal axes of the conventional cell.", "The remaining notes are on the crystal's structure and ground state.", "The gap in r²SCAN+rVV10 is typically 20 to 30% too narrow, by our tests."], "caution": "The crystal's structure or ground state is in some doubt; see the notes after the results.", "values": {"r²SCAN_gap_without_the_coupling_eV": 1.99, "r²SCAN_gap_with_the_coupling_eV": 1.99, "valence_top_at": "near k = (0.33, 0, −0.17)", "conduction_bottom_at": "Γ", "valence_spin_splitting_meV": 0, "conduction_spin_splitting_meV": 0, "conduction_spin_splitting_coefficient_α_eV_Å": "under 0.05"}, "measured": ["Measured on Ga2S3 (Cc): band gap 2.8 eV.", "Measured on Ga2S3 (monoclinic, Cc): band gap 3.05 eV (single crystal, 300 K, thermoreflectance).", "Measured on Ga2S3 (Cc): band gap 3.2 eV."], "structure": {"cell": {"a": 15.758, "b": 3.666, "c": 8.907, "beta": 114.42}, "sites": [["Ga", "2a", 0, 0, 0], ["Ga", "2a", 0.0603, 0, 0.418], ["Ga", "2a", 0.296, 0, 0.6751], ["Ga", "2a", 0.6419, 0, 0.8133], ["S", "2a", 0.1999, 0, 0.4146], ["S", "2a", 0.2399, 0, 0.8783], ["S", "2a", 0.5289, 0, 0.5553], ["S", "2a", 0.5967, 0, 0.0264], ["S", "2a", 0.8942, 0, 0.7275], ["S", "2a", 0.9368, 0, 0.1767]], "relaxed_in": "r²SCAN+rVV10", "starting_structure": "a calculated one from the Alexandria database"}, "ground_state": {"method": "r²SCAN+rVV10", "program": "dft", "energy_above_hull_meV_per_atom": 21, "magnetic_order": "none"}, "notes_on_the_results": {"notes": ["Without the coupling, neither edge is a threefold level that lies clear of the other bands, so no split-off energy is given.", "Spins at the valence edge: the band's two branches lie within 1 meV of each other. The edge lies 0.150 Å⁻¹ from Γ, where time reversal makes them meet, and 1.1 meV higher than the band there. That is more than the splitting, so the edge has been moved by something else, and no linear coefficient describes it.", "Spins at the conduction edge: the band's two branches lie within 1 meV of each other. Near Γ they have no splitting that is linear in k, or one with a coefficient under 0.05 eV Å. The fit gives about 0.011, which is too small to be resolved here.", "The remaining notes are on the crystal's structure and ground state.", "The crystal lies 21 meV per atom above another structure of this formula, a measured one (COD 8101056) in space group Cc."]}, "run_times": {"this_property": ["r²SCAN single point, 2 runs (10 atoms): 13 s (60 k-points) and 19 s (160 k-points) on 4 vCPUs (AMD EPYC).", "r²SCAN single point with band energies (10 atoms, 60 k-points, bands at 89 k-points): 9 s on 16 vCPUs (AMD EPYC).", "r²SCAN single point with band energies (10 atoms, 60 k-points, bands at 16 k-points): 16 s on 4 vCPUs (AMD EPYC).", "r²SCAN+SOC single point with band energies (10 atoms, 60 k-points, with a search for the band edges over many further k-points): 32 s on 16 vCPUs (AMD EPYC).", "Together these used 14 vCPU-minutes."]}}